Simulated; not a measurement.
{"formula": "CsPHSe3", "space_group": "C2/m", "property": "relaxed structure and formation energy", "method": {"name": "r²SCAN+rVV10", "program": "dft"}, "notes": ["The hull is built from a list of measured and predicted phases of these elements, in the same method. Most of those were relaxed by a learned potential and then loosely by DFT, which in a few left the potential's cell as it was.", "A label such as Se1 counts that element's sites, in the structure's order.", "Our list of phases has no other structure of this formula, so none was compared.", "The gap in r²SCAN+rVV10 is typically 20 to 30% too narrow, by our tests."], "caution": "Some of these results are doubtful; see the notes after them.", "values": {"formation_energy_eV_per_atom": -0.569, "energy_above_hull_meV_per_atom": 0, "cohesive_energy_eV_per_atom": 3.03, "band_gap_eV": 1.51, "gap_is_direct": true, "least_direct_gap_eV": 1.51, "density_g_per_cm3": 4.09, "volume_Å3_per_atom": 27.21, "magnetic_order": "none", "dimensions_of_bonding": 3, "is_polar": false, "nearest_neighbours_Å": {"H–Se": 1.77, "P–Se": 2.14, "Cs–Se": 3.73}, "neighbours": {"Cs": "10 Se at 3.73 to 3.85 Å [2 more Se at 4.59 Å]", "P": "3 Se (1 at 2.14 and 2 at 2.21 Å) and 1 P at 2.27 Å", "H": "2 Se at 1.77 Å (176° apart)", "Se1": "1 P at 2.14 Å and 4 Cs (1 at 3.74, 2 at 3.76 and 1 at 3.80 Å)", "Se2": "1 H at 1.77 Å, 1 P at 2.21 Å and 3 Cs (1 at 3.73, 1 at 3.79 and 1 at 3.85 Å)"}, "lowest_mixture_of_other_formulas": [{"formula": "CsPSe3", "space_group": "P3_121", "share_of_atoms": 0.833, "formation_energy_eV_per_atom": -0.675, "structure_is_by_analogy": true}, {"formula": "H2", "space_group": "I4/mmm", "share_of_atoms": 0.167, "formation_energy_eV_per_atom": -0.004, "structure_is_from": "the Materials Project"}], "energy_above_that_mixture_meV_per_atom": -6}, "structure": {"cell": {"a": 13.003, "b": 7.499, "c": 6.767, "beta": 98.21}, "sites": [["Cs", "4i", 0.1867, 0, 0.7156], ["P", "4i", 0.4811, 0, 0.331], ["H", "4g", 0, 0.2643, 0], ["Se", "4i", 0.3162, 0, 0.2463], ["Se", "8j", 0.0613, 0.2558, 0.2502]], "relaxed_in": "r²SCAN+rVV10", "before_relaxation": {"source": "a calculated one from the Alexandria database", "space_group": "C2/m", "cell": {"a": 13.453, "b": 7.736, "c": 7.133, "beta": 102.85}, "sites": [["Cs", "4i", 0.1976, 0, 0.7065], ["P", "4i", 0.473, 0, 0.3346], ["H", "4g", 0, 0.2817, 0], ["Se", "4i", 0.3085, 0, 0.2517], ["Se", "8j", 0.0472, 0.2614, 0.2533]]}}, "notes_on_the_results": {"notes": ["A learned potential took the relaxation's first steps, and DFT finished it. Its relaxation looked for no distortion of lower symmetry, except any that an order of spins or orbitals brings. A separate calculation of its harmonic phonons, in the same method, gave an imaginary mode. That may mean that the crystal would distort at 0 K. These values are for the structure as given.", "The formation energy is relative to bcc Cs, black P (measured enthalpies usually start from red P or else from white P, which lies higher), H₂ molecules and trigonal Se.", "No moments survive from a start with parallel spins.", "The band gap is direct, at Γ."], "on_the_method": {"known_error": "On compounds with a large volume per atom in our tests, it missed measured formation enthalpies by 0.06 eV per atom and volumes by 1.7% on average. Its competing phases and elements may have used any of our builds. Put on one zero, their energies agreed within 0.13 meV per atom in nine of ten, but about one magnetic run in fifty ended in another state."}}, "run_times": {"relaxation_and_ground_state": ["The learned potential PET-MAD, first guess at the structure, which DFT may not use (12 atoms): 15 s on 4 vCPUs (Intel Xeon).", "r²SCAN+rVV10 single point (12 atoms, 30 k-points, spin-polarised): 11 s on 4 vCPUs (AMD EPYC).", "r²SCAN+rVV10 single point (12 atoms, 120 k-points): 20 s on 16 vCPUs (Intel Xeon).", "r²SCAN+rVV10 relaxation (12 atoms, 30 k-points, 8 steps): 9 s on 16 vCPUs (AMD EPYC).", "r²SCAN+rVV10 single point with band energies (12 atoms, 30 k-points, bands at 74 k-points): 6 s on 16 vCPUs (AMD EPYC).", "r²SCAN+rVV10 single point with band energies (12 atoms, 30 k-points, bands at 24 k-points): 8 s on 4 vCPUs (AMD EPYC).", "Together these used 12 vCPU-minutes."]}}